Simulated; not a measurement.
{"formula": "Y(SeO3)F", "space_group": "P-1", "property": "band gap under pressure", "method": {"name": "r²SCAN, from cells of slightly less and more volume with the shape and atoms relaxed, at 0 K", "program": "dft", "known_error": "In our tests of r²SCAN on nine mostly stiff crystals without moments, the gap's dE/d ln V was on average 1.0 eV from the measured one and its dE/dP 7 meV per GPa, though a soft crystal's error per GPa can be many times that."}, "notes": ["The remaining notes are on the crystal's structure and ground state.", "The gap in r²SCAN is typically 20 to 30% too narrow, by our tests."], "caution": "Some of these results are doubtful; see the notes after them.", "structure": {"cell": {"a": 4.366, "b": 6.53, "c": 6.958, "alpha": 92.4, "beta": 95.03, "gamma": 96.49}, "sites": [["Y", "2i", 0.0414, 0.1359, 0.2573], ["Se", "2i", 0.18, 0.3554, 0.7783], ["O", "2i", -0.0075, 0.817, 0.0713], ["O", "2i", 0.0889, 0.4867, 0.2695], ["O", "2i", 0.1167, 0.177, 0.5857], ["F", "2i", 0.4583, 0.8422, 0.7589]], "relaxed_in": "r²SCAN", "starting_structure": "a calculated one from the Open Quantum Materials Database"}, "values": {"gap_slope_with_pressure_meV_per_GPa": null, "gap_slope_with_log_volume_eV": null, "least_direct_gap_slope_with_log_volume_eV": null, "hydrostatic_bulk_modulus_GPa": 24.4}, "ground_state": {"method": "r²SCAN", "program": "dft", "energy_above_hull_meV_per_atom": 10, "band_gap_eV": 4.67, "magnetic_order": "none"}, "notes_on_the_results": {"notes": ["With 2% less and more volume (steps of 0.02 in ln V), and the shape and atoms relaxed, the pressure changes by +0.56 and −0.42 GPa, which is a bulk modulus of 24.4 GPa. Each 1% of volume changes a by 0.27%, b by 0.24% and c by 0.30%, and the angles too.", "The r²SCAN gap changes by +138 meV when squeezed and by −99 meV when stretched. Those make no single slope. The squeezed side alone gives a dE/d ln V of −6.91 eV and the stretched side −4.94, and neither counts as a result.", "The least direct gap changes by +136 meV when squeezed and by −87 meV when stretched. Those make no single slope. The squeezed side alone gives a dE/d ln V of −6.80 eV and the stretched side −4.36, and neither counts as a result.", "The remaining notes are on the crystal's structure and ground state.", "Another structure of this formula, one from the Materials Project in space group P2_1/c, lies 7 meV per atom below the crystal."]}, "run_times": {"this_property": ["r²SCAN relaxation in a fixed cell, 11 runs (12 atoms, 216 k-points): from 18 s to 56 s (both of those: 5 steps) on 16 vCPUs, summing to 6.7 min.", "r²SCAN single point with band energies, 3 runs (12 atoms, 54 k-points): from 8 s (bands at 107 k-points) to 12 s (bands at 78 k-points) on 16 vCPUs (Intel Xeon), summing to 30 s.", "Together these used 1.9 vCPU-hours."]}}